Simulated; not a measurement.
{"film": "amorphous GeSe", "guest": "Co", "method": "Plane-wave PAW DFT in our DFT code, at Γ, in fixed periodic cells with one added atom of the guest. Many starts were proposed by a learned potential, and r²SCAN found every structure here, with a cutoff of 330 eV, coarse grids and a held total spin. Energies are single points at those structures, with a free spin and the program's search for lower electronic states, in r²SCAN, r²SCAN+rVV10 and PBEsol at 570 eV, and in HSE06 and DD-PBE0 at 510 eV. (The cutoffs are smooth, and the program's warnings quote their upper ends, 10% higher.) Another method may prefer another site, spin or path than r²SCAN's. DD-PBE0 is PBE0 with 1/ε∞ of exact exchange, here 0.11. A full shell with a wide gap was tested for a magnetic state only in r²SCAN. There is no spin–orbit coupling, and no thermal or zero-point term. A cell's highest filled and lowest empty Kohn–Sham levels are given where they lie at the guest, shifted for its images, which can put them outside the gap.", "cells": "The film is modelled by 6 periodic cells, with no surface, which were chosen from 10 for a low energy and a wide gap. First a learned NEP potential quenched them from the melt at a median rate of about 0.5 K/ps under 0.3 GPa, and the learned PET-MAD-S 1.6 annealed those. r²SCAN, in an earlier build of our DFT code, then aged each by keeping whichever of over 100 local disturbances lowered it, and r²SCAN+rVV10 relaxed it to zero stress. This record uses 2 of them.", "check_against_measurements": "We found no measured energy of solution or charge level to check these against. In As₂Se₃, cells with Cu, Ag or Au are stablest at −1 at mid-gap, while tracers of all three drift as about +1 in the real glass. In HSE06, +1 lies under 0.1 eV higher (4% of the gap or less). The guest's Bader charge is nearly the same at both, so the glass holds the two further electrons. Ten ions' bonds in silica, two silicate glasses and As₂Se₃ were a mean of 3.7% from those in X-ray absorption, and mostly too long, which missed our mark of 3%. The measured ions have compensating charges nearby, which these lack, and six are in a glass of another composition.", "known_errors": "Cells scatter by a median 0.14 eV, and in 10 trials another seed's first search moved the stablest energy by a mean of 0.15 eV (each about 6% of a typical one), and at worst by 0.65 eV. In cells four times as large, 9 energies at charge +1 moved by a mean of 0.02 eV (about 1%), 16 at +2 by 0.10 eV (2%), and 10 at higher charges by 0.25 eV (5%), and at worst by 0.53 eV. About a tenth of charged sites have a potential that is centred away from the guest, and can be further off. VASP's r²SCAN, at the same structures, differed from 21 energies of solution by a mean of 0.04 eV (1.5%). A search twice as hard found a site over 0.1 eV lower for 16 of 81 charges, and ended that much higher for 3. Real films have rarer and deeper sites, and other defects, than a few small cells do, and their density may differ.", "film_alone": {"atoms_in_a_cell": {"Ge": 52, "Se": 52}, "density_g_per_cm3": 4.72, "r²SCAN_permittivity_at_Γ_as_a_median_of_three_cells": {"static": 15.19, "optical": 8.98}, "gap_at_Γ_eV": {"r²SCAN": 0.98, "r²SCAN+rVV10": 0.97, "PBEsol": 0.78, "HSE06": 1.33, "DD-PBE0": 1.3}}, "definitions": "An energy of solution is that of moving one atom from its own crystal (ferromagnetic hcp Co, relaxed in each semilocal method on a dense mesh), or from the vacuum, to the lowest site found in a cell. Any electrons go to or from the middle of that method's gap. A real contact sets another Fermi level, and each eV higher adds the charge × 1 eV, so a negative energy needn't mean that the metal dissolves. A charge is the whole cell's, and needn't be the guest's oxidation state. Its images are corrected by Kumagai and Oba's scheme. Charges from −1 to +3 were tried. A learned potential relaxed over 100 starts in a cell, in its voids and its bonds, and at each charge r²SCAN relaxed the lowest few and some others. The guest replaces no atom, so a slow reaction with the film could end lower. A charge has values only if r²SCAN leaves no loose electron, hole or spin in the film in at least half of the cells, though the film's own bonds may take up or give a pair of electrons. A level under 0 or over the gap lies in a band. Two of the film's atoms count as bonded up to 0.33 Å over their covalent radii's sum, unless both are Si, Ge, B or P and they share two or more N, O or C neighbours. A bond is listed as broken or made only if their distance also changes by over 0.5 Å, and a metal's contacts with metals, Si or Ge aren't listed.", "stablest_charge_at_mid-gap": {"r²SCAN": "0", "r²SCAN+rVV10": "0", "PBEsol": "+1", "HSE06": "0", "DD-PBE0": "0"}, "its_mean_energy_of_solution_eV": {"from_its_crystal": {"r²SCAN": -0.18, "r²SCAN+rVV10": -0.2, "PBEsol": -0.24}, "from_the_free_atom": {"r²SCAN": -4.8, "r²SCAN+rVV10": -5.09, "PBEsol": -6.06, "HSE06": -3.63, "DD-PBE0": -4.41}}, "references'_moments_μB": {"the_free_atom": 3.0, "an_atom_of_its_crystal": {"r²SCAN": 1.8, "r²SCAN+rVV10": 1.7, "PBEsol": 1.6}}, "mean_charge_levels_over_the_valence_edge_eV": {"r²SCAN": {"+3/+2": 0.13, "+2/+1": 0.19, "+1/0": 0.3, "0/−1": 0.64}, "r²SCAN+rVV10": {"+3/+2": 0.13, "+2/+1": 0.17, "+1/0": 0.3, "0/−1": 0.63}, "PBEsol": {"+3/+1": 0.14, "+1/0": 0.45, "0/−1": 0.62}, "HSE06": {"+3/+2": 0.09, "+2/0": 0.42, "0/−1": 0.84}, "DD-PBE0": {"+3/+2": 0.29, "+2/+1": 0.44, "+1/0": 0.49, "0/−1": 0.86}}, "methods_agree_on": {"the_stablest_charge": false, "the_sign_from_its_crystal": true, "the_sign_from_the_free_atom": true}, "by_charge": {"−1": {"mean_from_its_crystal_eV": {"r²SCAN": -0.03, "r²SCAN+rVV10": -0.06, "PBEsol": 0.05}, "mean_from_the_free_atom_eV": {"r²SCAN": -4.66, "r²SCAN+rVV10": -4.95, "PBEsol": -5.77, "HSE06": -3.45, "DD-PBE0": -4.2}, "r²SCAN_lowest_sites": {"cell 1": {"from_its_crystal_eV": -0.16, "charge_correction_in_that_eV": 0.1, "film's_bonds_changed": {"broken": {"Ge–Se": 3}, "made": {"Ge–Se": 2}}, "neighbours_Å": "Ge 2.30, Ge 2.39, Ge 2.40, Se 2.48, Se 2.52, Se 2.60", "guest's_Bader_charge_e": 0.3, "cell's_moment_μB": 2.0, "guest's_Hirshfeld_moment_μB": 1.39, "atoms_within_3.6_Å_of_the_guest_xyz": "Ge -1.23 1.93 -0.21; Ge -1.86 -1.47 0.33; Ge 1.78 1.61 0.03; Se 1.50 -1.97 -0.18; Se 0.12 0.11 2.51; Se 0.16 -0.05 -2.60"}, "cell 2": {"from_its_crystal_eV": 0.1, "charge_correction_in_that_eV": 0.08, "film's_bonds_changed": {"broken": {"Ge–Se": 7, "Ge–Ge": 1}, "made": {"Ge–Se": 5, "Ge–Ge": 1}}, "neighbours_Å": "Ge 2.29, Ge 2.29, Se 2.42, Se 2.44, Se 2.54", "guest's_Bader_charge_e": 0.31, "cell's_moment_μB": 2.0, "guest's_Hirshfeld_moment_μB": 1.29, "atoms_within_3.6_Å_of_the_guest_xyz": "Ge 0.25 1.61 -1.60; Ge 0.93 -1.63 -1.32; Se 0.59 -1.53 1.79; Se -1.10 1.71 1.35; Se -2.03 -1.02 -1.14; Ge -3.05 -1.47 0.96; Ge 2.74 1.87 1.22"}}}, "0": {"mean_from_its_crystal_eV": {"r²SCAN": -0.18, "r²SCAN+rVV10": -0.2, "PBEsol": -0.19}, "mean_from_the_free_atom_eV": {"r²SCAN": -4.8, "r²SCAN+rVV10": -5.09, "PBEsol": -6.01, "HSE06": -3.63, "DD-PBE0": -4.41}, "r²SCAN_lowest_sites": {"cell 1": {"from_its_crystal_eV": -0.2, "film's_bonds_changed": {"broken": {"Ge–Ge": 1, "Ge–Se": 2}, "made": {"Ge–Se": 1}}, "neighbours_Å": "Ge 2.32, Ge 2.33, Se 2.34, Se 2.35, Ge 2.36", "guest's_Bader_charge_e": 0.23, "cell's_moment_μB": 1.0, "guest's_Hirshfeld_moment_μB": 0.97, "atoms_within_3.6_Å_of_the_guest_xyz": "Ge -1.05 0.61 1.97; Ge -1.60 -0.63 -1.57; Se 0.50 -1.90 1.27; Se -0.36 2.23 -0.62; Ge 1.61 -0.51 -1.65; Ge 1.93 2.81 -0.44"}, "cell 2": {"from_its_crystal_eV": -0.15, "film's_bonds_changed": {"broken": {"Ge–Se": 7, "Ge–Ge": 1}, "made": {"Ge–Se": 5, "Ge–Ge": 1}}, "neighbours_Å": "Ge 2.27, Ge 2.29, Se 2.41, Se 2.41, Se 2.53", "guest's_Bader_charge_e": 0.31, "cell's_moment_μB": 1.0, "guest's_Hirshfeld_moment_μB": 1.1, "atoms_within_3.6_Å_of_the_guest_xyz": "Ge 0.92 -1.60 -1.32; Ge 0.27 1.61 -1.60; Se -1.07 1.70 1.34; Se 0.60 -1.49 1.80; Se -2.03 -1.03 -1.10; Ge -3.07 -1.46 1.00; Ge 2.77 1.88 1.21; Ge 0.31 -3.58 0.21"}}}, "+1": {"mean_from_its_crystal_eV": {"r²SCAN": 0.02, "r²SCAN+rVV10": -0.01, "PBEsol": -0.24}, "mean_from_the_free_atom_eV": {"r²SCAN": -4.61, "r²SCAN+rVV10": -4.9, "PBEsol": -6.06, "HSE06": -3.22, "DD-PBE0": -4.25}, "r²SCAN_lowest_sites": {"cell 1": {"from_its_crystal_eV": 0.11, "charge_correction_in_that_eV": 0.04, "film's_bonds_changed": {"broken": {"Ge–Ge": 2, "Ge–Se": 2}, "made": {"Ge–Se": 1}}, "neighbours_Å": "Ge 2.32, Ge 2.33, Se 2.35, Se 2.35, Ge 2.36", "guest's_Bader_charge_e": 0.23, "cell's_moment_μB": 2.0, "guest's_Hirshfeld_moment_μB": 0.97, "atoms_within_3.6_Å_of_the_guest_xyz": "Ge -1.06 0.63 1.96; Ge -1.60 -0.65 -1.56; Se 0.51 -1.90 1.28; Se -0.37 2.23 -0.66; Ge 1.62 -0.52 -1.63; Ge 1.91 2.82 -0.45"}, "cell 2": {"from_its_crystal_eV": -0.08, "charge_correction_in_that_eV": 0.05, "film's_bonds_changed": {"broken": {"Ge–Se": 3}, "made": {"Ge–Se": 3}}, "neighbours_Å": "Ge 2.27, Ge 2.32, Ge 2.34, Se 2.38, Se 2.42, Se 2.48", "guest's_Bader_charge_e": 0.14, "cell's_moment_μB": 0, "atoms_within_3.6_Å_of_the_guest_xyz": "Ge -0.03 1.58 -1.63; Ge 1.74 1.06 1.11; Ge 1.38 -1.02 -1.59; Se -1.79 -1.20 -1.01; Se 0.04 -1.48 1.92; Se -1.27 1.63 1.37"}}}, "+2": {"mean_from_its_crystal_eV": {"r²SCAN": 0.32, "r²SCAN+rVV10": 0.3, "PBEsol": 0.06}, "mean_from_the_free_atom_eV": {"r²SCAN": -4.31, "r²SCAN+rVV10": -4.59, "PBEsol": -5.76, "HSE06": -3.14, "DD-PBE0": -4.04}, "r²SCAN_lowest_sites": {"cell 1": {"from_its_crystal_eV": 0.42, "charge_correction_in_that_eV": 0.24, "film's_bonds_changed": {"broken": {"Ge–Se": 10, "Ge–Ge": 2}, "made": {"Ge–Se": 11}}, "neighbours_Å": "Ge 2.30, Ge 2.34, Se 2.43, Se 2.45, Se 2.47, Se 2.98", "guest's_Bader_charge_e": 0.39, "cell's_moment_μB": 1.0, "guest's_Hirshfeld_moment_μB": 1.06, "atoms_within_3.6_Å_of_the_guest_xyz": "Ge 0.43 -2.06 0.92; Ge -0.12 0.95 2.13; Se -1.67 1.69 -0.49; Se 0.39 -0.73 -2.31; Se 2.29 0.91 0.08; Se -2.49 -1.61 -0.33; Ge 2.29 0.62 -2.28"}, "cell 2": {"from_its_crystal_eV": 0.21, "charge_correction_in_that_eV": 0.23, "film's_bonds_changed": {"broken": {"Ge–Se": 3}, "made": {"Ge–Se": 3}}, "neighbours_Å": "Ge 2.28, Ge 2.33, Se 2.40, Ge 2.40, Se 2.43, Se 2.50", "guest's_Bader_charge_e": 0.23, "cell's_moment_μB": 1.0, "guest's_Hirshfeld_moment_μB": 0.66, "atoms_within_3.6_Å_of_the_guest_xyz": "Ge -0.06 1.62 -1.61; Ge 1.69 1.08 1.19; Se -1.80 -1.22 -1.02; Ge 1.31 -1.06 -1.71; Se 0.03 -1.49 1.92; Se -1.32 1.62 1.36"}}}, "+3": {"mean_from_its_crystal_eV": {"r²SCAN": 0.68, "r²SCAN+rVV10": 0.66, "PBEsol": 0.25}, "mean_from_the_free_atom_eV": {"r²SCAN": -3.95, "r²SCAN+rVV10": -4.23, "PBEsol": -5.57, "HSE06": -2.57, "DD-PBE0": -3.68}, "r²SCAN_lowest_sites": {"cell 1": {"from_its_crystal_eV": 0.9, "charge_correction_in_that_eV": 0.59, "film's_bonds_changed": {"broken": {"Ge–Se": 10, "Ge–Ge": 2}, "made": {"Ge–Se": 10}}, "neighbours_Å": "Ge 2.29, Ge 2.39, Se 2.41, Se 2.43, Se 2.46, Se 2.48", "guest's_Bader_charge_e": 0.38, "cell's_moment_μB": 0, "atoms_within_3.6_Å_of_the_guest_xyz": "Ge 0.65 -1.99 0.94; Ge -0.09 1.04 2.15; Se 2.22 0.94 0.11; Se -1.45 1.89 -0.49; Se 0.50 -0.65 -2.32; Se -2.15 -1.24 -0.14; Ge 2.40 0.73 -2.27; Ge -3.21 0.54 -1.40"}, "cell 2": {"from_its_crystal_eV": 0.46, "charge_correction_in_that_eV": 0.58, "film's_bonds_changed": {"broken": {"Ge–Se": 4}, "made": {"Ge–Se": 4}}, "neighbours_Å": "Ge 2.27, Ge 2.34, Ge 2.35, Se 2.39, Se 2.45, Se 2.48", "guest's_Bader_charge_e": 0.16, "cell's_moment_μB": 0, "atoms_within_3.6_Å_of_the_guest_xyz": "Ge -0.01 1.59 -1.63; Ge 1.82 1.05 1.03; Ge 1.37 -1.06 -1.58; Se -1.83 -1.16 -1.01; Se 0.04 -1.50 1.94; Se -1.24 1.64 1.38"}}}}, "doubts": ["Some of these results are doubtful; see the notes after them."], "notes_on_the_results": {"doubts": ["At charge −1 in cell 2, in r²SCAN, r²SCAN+rVV10 and PBEsol, an electron lies in the film, away from the guest.", "At charge −1 in cell 2, the program questions the state or energy in DD-PBE0 (gap_may_close).", "At charge 0 in cell 2, the charge may only just stay at the guest, as it didn't in the search's first look, which can have been at another site.", "At charge +1 in cell 1, in r²SCAN, r²SCAN+rVV10, PBEsol and HSE06, a hole lies in the film, or in a new bond between its anions.", "At charge +1 in cell 1, in DD-PBE0, much of the spin lies in the film, away from the guest.", "At charge +3 in cell 2, the state in HSE06 has opposite spins on different atoms, but the structure was found without spin."]}, "run_times": ["the guest's starting places, by geometry alone, 2 runs: 37 s each on 4 vCPUs (Intel Xeon).", "relaxations with a learned potential, and not DFT, 20 runs (105 atoms): 4 to 19 s each on one shared H100.", "relaxations at each charge, in r²SCAN at the searches' cutoff, in our DFT code, 2 runs (105 atoms): 11,668 to 14,100 s each on 16 vCPUs (AMD EPYC 9755, Intel Xeon 6975P-C).", "single points in r²SCAN, then r²SCAN+rVV10, then PBEsol, with the search for lower states, in our DFT code, 12 runs (104 to 105 atoms): 242 to 2,350 s each on 8 vCPUs (AMD EPYC, AMD EPYC 9755, Intel Xeon).", "single points in HSE06, then DD-PBE0, with the search for lower states, in our DFT code, 2 runs (104 atoms): 42 to 49 s each on one H200.", "single points in HSE06, then DD-PBE0, with the search for lower states, in our DFT code, 10 runs (105 atoms): 45 to 104 s each on one H100.", "relaxations of the film with the guest taken out, in r²SCAN at the searches' cutoff, in our DFT code, 2 runs (104 atoms): 1,049 to 5,315 s each on 4 vCPUs (AMD EPYC 9755, Intel Xeon).", "single points in r²SCAN, with the search for lower states, in our DFT code, 2 runs (104 atoms): 320 to 810 s each on 8 vCPUs (AMD EPYC 9755).", "relaxations at each charge, in r²SCAN at the searches' cutoff, in our DFT code (105 atoms): 4,353 s on 4 vCPUs (AMD EPYC 9755).", "the free atom in r²SCAN, in our DFT code (1 atoms): 367 s on 8 vCPUs (AMD EPYC).", "the free atom in r²SCAN+rVV10, in our DFT code (1 atoms): 169 s on 8 vCPUs (AMD EPYC).", "the free atom in PBEsol, in our DFT code (1 atoms): 37 s on 8 vCPUs (AMD EPYC).", "the free atom in HSE06, in our DFT code (1 atoms): 197 s on 8 vCPUs (AMD EPYC).", "the free atom in DD-PBE0, in our DFT code (1 atoms): 1,158 s on 8 vCPUs (Intel Xeon).", "the guest's own crystal, relaxed in r²SCAN, in our DFT code (2 atoms): 24 s on 8 vCPUs (AMD EPYC).", "the guest's own crystal, relaxed in r²SCAN+rVV10, in our DFT code (2 atoms): 17 s on 8 vCPUs (AMD EPYC).", "the guest's own crystal, relaxed in PBEsol, in our DFT code (2 atoms): 10 s on 8 vCPUs (AMD EPYC)."]}